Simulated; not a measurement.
{"formula": "MnGe2Te4", "space_group": "R-3m", "property": "magnetic moments under pressure", "method": {"name": "r²SCAN+rVV10, from cells of slightly less and more volume with the shape and atoms relaxed, at 0 K", "program": "dft", "known_error": "In our tests of r²SCAN on three strongly magnetic metals, the net moment's fall with pressure was within 12% of the measured one in two of them, but three times too small in YFe₂, and in 29 crystals whose d ln m/d ln V was 1 or more, another meta-GGA found no magnetic order in half, and typically differed by a factor of two in the rest."}, "notes": ["Its molecules, chains or layers are only weakly bound to one another, so the modulus, and any slope per GPa, is rough.", "The values leave out spin–orbit coupling.", "The remaining notes are on the crystal's structure and ground state.", "r²SCAN+rVV10 can give a metal moments that are too large, or that the real one lacks, and can choose the wrong order."], "caution": "The crystal's structure or ground state is in some doubt; see the notes after the results.", "structure": {"cell": {"a": 3.988, "c": 41.307}, "sites": [["Mn", "3a", 0, 0, 0], ["Ge", "6c", 0, 0, 0.2434], ["Te", "6c", 0, 0, 0.1263], ["Te", "6c", 0, 0, 0.3706]], "relaxed_in": "r²SCAN+rVV10", "starting_structure": "a calculated one from the Alexandria database"}, "values": {"log_moment_slope_with_log_volume": 0.25, "hydrostatic_bulk_modulus_GPa": 32.8}, "ground_state": {"method": "r²SCAN+rVV10", "program": "dft", "energy_above_hull_meV_per_atom": 5, "magnetic_order": "antiferromagnetic"}, "notes_on_the_results": {"notes": ["With 2% less and more volume (steps of 0.02 in ln V), and the shape and atoms relaxed, in the same magnetic order, the pressure changes by +0.72 and −0.60 GPa, which is a bulk modulus of 32.8 GPa. Each 1% of volume changes a by 0.20% and c by 0.60%.", "The integral of the spin density's size, which is 0.68 μB per atom, changes by −0.52% when squeezed and by +0.47% when stretched, so d ln m/d ln V is 0.25.", "The remaining notes are on the crystal's structure and ground state.", "A non-collinear magnetic order, of which none was calculated, is likely to be lower.", "In its magnetic order, a distortion strains the crystal by up to 0.4% and shifts atoms by up to 0.04 Å, which is averaged out in the structure that is given."]}, "run_times": {"this_property": ["r²SCAN+rVV10 relaxation in a fixed cell, 7 runs (28 atoms, 150 k-points, spin-polarised): from 3.0 min (4 steps) to 4.3 min (5 steps) on 16 vCPUs (AMD EPYC), summing to 24 min."]}}